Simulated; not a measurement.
{"formula": "LaAlO3", "space_group": "P-1", "property": "relaxed structure and formation energy", "method": {"name": "r²SCAN", "program": "dft", "known_error": "On oxides and halides in our tests, it missed measured formation enthalpies by 0.07 eV per atom and volumes by 1% on average. Its competing phases and elements may have used any of our builds. Put on one zero, their energies agreed within 0.13 meV per atom in nine of ten, but about one magnetic run in fifty ended in another state."}, "notes": ["A learned potential took the relaxation's first steps, and DFT finished it. No distortion of lower symmetry was looked for, except any that an order of spins or orbitals brings, so the crystal may be unstable against one.", "The hull is built from a list of measured and predicted phases of these elements, in the same method. Most of those were relaxed by a learned potential and then loosely by DFT, which in a few left the potential's cell as it was.", "A label such as La1 counts that element's sites, in the structure's order.", "The formation energy is relative to double hcp La, fcc Al and O₂ molecules.", "The gap in r²SCAN is typically 20 to 30% too narrow, by our tests."], "values": {"formation_energy_eV_per_atom": -3.533, "energy_above_hull_meV_per_atom": 84, "cohesive_energy_eV_per_atom": 6.74, "band_gap_eV": 5.02, "gap_is_direct": false, "least_direct_gap_eV": 5.03, "density_g_per_cm3": 5.1, "volume_Å3_per_atom": 13.93, "magnetic_order": "none", "dimensions_of_bonding": 3, "is_polar": false, "nearest_neighbours_Å": {"Al–O": 1.74, "La–O": 2.34}, "neighbours": {"La1": "6 O at 2.36 to 2.48 Å [LaO₆ octahedron, angles 72 to 103°; 1 more O at 3.29 Å]", "La2": "8 O at 2.43 to 2.64 Å [1 more O at 3.37 Å]", "La3": "7 O at 2.34 to 2.78 Å [1 more O at 3.55 Å]", "Al1, Al2 and Al3": "4 O at 1.74 to 1.78 Å [AlO₄ tetrahedron, angles 100 to 117°]", "O1, O2, O3, O7 and O8": "1 Al at 1.75 to 1.78 Å and 3 La at 2.34 to 2.63 Å", "O4, O5 and O9": "2 Al at 1.74 to 1.78 Å (117 to 122° apart) and 1 La at 2.58 to 2.78 Å", "O6": "1 Al at 1.76 Å and 3 La (1 at 2.40, 1 at 2.43 and 1 at 2.74 Å)"}, "shortest_distances_of_other_pairs_Å": {"Al–Al": 3.0, "La–Al": 3.23, "La–La": 3.74}, "lowest_mixture_of_other_formulas": [{"formula": "La4Al2O9", "space_group": "P2_1/c", "share_of_atoms": 0.75, "formation_energy_eV_per_atom": -3.627, "structure_is_from": "the Materials Project"}, {"formula": "Al2O3", "space_group": "R-3c", "share_of_atoms": 0.25, "formation_energy_eV_per_atom": -3.308, "structure_is_from": "the Materials Project"}], "energy_above_that_mixture_meV_per_atom": 15}, "measured": ["Measured on LaAlO3 (R-3c): band gap 5.6 eV (single crystal, optical measurement).", "Measured on LaAlO3 (perovskite, R-3c): band gap 5.6 eV.", "Measured on LaAlO3 (perovskite): band gap 5.6 eV (d-state bandgap).", "Measured on LaAlO3 (rhombohedral perovskite, R-3c): density 6.51 g/cm³.", "Measured on LaAlO3 (perovskite, R-3c): density 6.532 g/cm³ (from unit-cell volume).", "Measured on LaAlO3 (perovskite, R-3c): formation enthalpy -1801.6 kJ/mol (298 K).", "Measured on LaAlO3 (perovskite, R-3c): formation enthalpy -3.7345 eV/atom (298 K).", "Measured on LaAlO3 (Pm-3m): volume 11.11 Å³/atom (diffraction).", "Measured on LaAlO3 (Pm-3m): volume 11.08 Å³/atom (diffraction)."], "structure": {"cell": {"a": 6.81, "b": 6.87, "c": 9.718, "alpha": 70.23, "beta": 82.98, "gamma": 77.92}, "sites": [["La", "2i", 0.0654, 0.4125, 0.3349], ["La", "2i", 0.2401, 0.2462, 0.998], ["La", "2i", 0.4091, 0.7836, 0.3589], ["Al", "2i", 0.0644, 0.0248, 0.6998], ["Al", "2i", 0.2776, 0.7695, 0.9868], ["Al", "2i", 0.4078, 0.6631, 0.7103], ["O", "2i", 0.0502, 0.7236, 0.4052], ["O", "2i", 0.118, 0.5874, 0.0678], ["O", "2i", 0.143, 0.1082, 0.2628], ["O", "2i", 0.149, 0.0092, 0.8676], ["O", "2i", 0.2624, 0.9007, 0.6046], ["O", "2i", 0.2721, 0.4584, 0.7418], ["O", "2i", 0.3939, 0.8444, 0.1077], ["O", "2i", 0.3967, 0.405, 0.4103], ["O", "2i", 0.4754, 0.6904, 0.869]], "relaxed_in": "r²SCAN", "before_relaxation": {"source": "a calculated one from the Alexandria database", "space_group": "P-1", "cell": {"a": 6.875, "b": 6.928, "c": 9.74, "alpha": 70.36, "beta": 83.34, "gamma": 77.68}, "sites": [["La", "2i", 0.0656, 0.4122, 0.3346], ["La", "2i", 0.2401, 0.2455, 0.9975], ["La", "2i", 0.4032, 0.7811, 0.3604], ["Al", "2i", 0.0655, 0.0238, 0.7001], ["Al", "2i", 0.2775, 0.7681, 0.9894], ["Al", "2i", 0.4071, 0.6622, 0.712], ["O", "2i", 0.0493, 0.7229, 0.4052], ["O", "2i", 0.118, 0.5869, 0.0699], ["O", "2i", 0.1418, 0.1086, 0.263], ["O", "2i", 0.1495, 0.009, 0.8693], ["O", "2i", 0.2632, 0.9007, 0.6041], ["O", "2i", 0.2685, 0.4604, 0.7442], ["O", "2i", 0.3951, 0.8453, 0.1097], ["O", "2i", 0.3971, 0.4077, 0.4083], ["O", "2i", 0.4764, 0.6902, 0.8714]]}}, "notes_on_the_results": {"notes": ["Through its 6 O, La1 shares edges with 4 La, and corners with 4 La (La–O–La 116 to 136°) and 6 Al. Through its 8 O, La2 shares edges with 6 La and 2 Al, and corners with 6 Al. Through its 7 O, La3 shares edges with 4 La and 3 Al, and corners with 4 La and 2 Al. Through its 4 O, Al1 shares an edge with 1 La, and corners with 6 La and 2 Al (Al–O–Al 117 to 122°). Through their 4 O, Al2 and Al3 each share edges with 2 La, and corners with 4 La and 2 Al (Al–O–Al 117 to 122°).", "The crystal lies 84 meV per atom above another structure of this formula, a measured one (COD 1521190) in space group R-3c. That structure has a formation energy of −3.617 eV per atom and 10.9 Å³ per atom, and is listed with 10 atoms in its primitive cell. On its own mesh of k-points, that structure's gap is 4.4 eV in r²SCAN.", "No moments survive from a start with parallel spins.", "The band gap is indirect, from a point near k = (−0.23, 0.22, 0.41) to Γ. The least direct gap lies at Γ. Here k is in the reciprocal axes of the conventional cell."]}, "run_times": {"relaxation_and_ground_state": ["The learned potential PET-MAD, first guess at the structure, which DFT may not use (30 atoms): 14 s on 4 vCPUs (AMD EPYC).", "r²SCAN single point, 2 runs (30 atoms): 12 s (24 k-points, spin-polarised) and 18 s (112 k-points) on 16 vCPUs (AMD EPYC).", "r²SCAN relaxation (30 atoms, 24 k-points, 5 steps): 14 s on 16 vCPUs (AMD EPYC).", "r²SCAN single point with band energies, 3 runs (30 atoms, 24 k-points): from 12 s (bands at 30 k-points) to 23 s (bands at 105 k-points) on 16 vCPUs (AMD EPYC), summing to 48 s.", "Together these used 25 vCPU-minutes."]}}